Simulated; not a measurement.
{"formula": "Cs4Ti3S14", "space_group": "C2/c", "property": "band gap", "method": {"name": "HSE06, without phonons or spin–orbit coupling, but for the values that name the coupling", "program": "dft", "known_error": "In our tests on 150 semiconductors to which it gave 1 to 4 eV, HSE06 missed the measured gap by 0.3 eV on average, and was up to about 1 eV too narrow in ionic ones."}, "structure": {"cell": {"a": 21.277, "b": 8.418, "c": 13.683, "beta": 113.37}, "sites": [["Cs", "8f", 0.0605, 0.2388, 0.1499], ["Cs", "8f", 0.2064, 0.3208, 0.6148], ["Ti", "4e", 0, 0.738, 0.25], ["Ti", "8f", 0.1672, 0.2537, 0.9175], ["S", "8f", 0.0416, 0.3425, 0.614], ["S", "8f", 0.0682, 0.0929, 0.916], ["S", "8f", 0.0844, 0.4745, 0.8702], ["S", "8f", 0.0971, 0.1656, 0.7165], ["S", "8f", 0.1466, 0.0365, 0.4011], ["S", "8f", 0.1725, 0.4917, 0.3435], ["S", "8f", 0.2207, 0.2818, 0.0976]], "relaxed_in": "r²SCAN+rVV10", "starting_structure": "a measured one from the Crystallography Open Database"}, "values": {"band_gap_eV": 2.28, "gap_type": "direct", "valence_top_at": "Γ", "conduction_bottom_at": "Γ", "least_direct_gap_eV": 2.28, "band_gap_with_spin_orbit_eV": 2.28}, "ground_state": {"method": "r²SCAN+rVV10", "program": "dft", "energy_above_hull_meV_per_atom": 0, "band_gap_eV": 1.48, "magnetic_order": "none"}, "notes_on_the_results": {"notes": ["Spin–orbit coupling doesn't change the gap in r²SCAN on this structure, and so is taken not to change HSE06's."]}, "run_times": {"this_property": ["HSE06 single point with band energies (42 atoms, 4 k-points, bands at 3 k-points): 27 s on 32 vCPUs (AMD EPYC).", "r²SCAN single point, 2 runs (42 atoms): 11 s (12 k-points) and 11 s (36 k-points) on 16 vCPUs (AMD EPYC).", "r²SCAN single point with band energies, 2 runs (42 atoms, 12 k-points): 9 s (bands at 5 k-points) and 34 s (bands at 42 k-points) on 16 vCPUs (AMD EPYC).", "r²SCAN+SOC single point with band energies (42 atoms, 12 k-points, with a search for the band edges over many further k-points): 55 s on 16 vCPUs (AMD EPYC).", "Together these used 46 vCPU-minutes.", "Of these, the runs added for a study of the band edges with spin–orbit coupling (methods run: r²SCAN, r²SCAN+SOC) used 32 vCPU-minutes.", "A calculation may also rest on runs that weren't added for it."]}}